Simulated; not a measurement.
{"material": "amorphous B₃₇Li₃₂Al₃₁ oxide", "family": "silicate glasses and oxynitrides", "design": {"base": "B", "second": "Al", "second_percent": 31, "third": "Li", "third_percent": 32, "fourth": null, "fourth_percent": 0, "nitrogen": 0}, "nominal_atomic_percent": {"Al": 14.22, "B": 16.97, "Li": 14.68, "O": 54.13}, "method": "The learned potential PET-MAD-S 1.6 cooled 6 melts of about 100 atoms (starting temperature 3200 to 3400 K) at 87 to 93 K/ps, with its pressure corrected to DFT's, to 45% of their starting temperature, and then to 300 K in a few ps. r²SCAN+rVV10 then relaxed each glass's atoms and volume at 0 K. Springs kept the hot anions from pairing. So fast a quench leaves more disorder than a real glass has, and the composition may really crystallise or unmix. VASP then calculated the cells in r²SCAN+rVV10 at one k-point, without spin. A cell counts as relaxed if no force is over 0.15 eV/Å. A learned potential proposes how the ions follow a strain or a field, and directions in which it slides are pinned. That can leave one cell's modulus a fifth too high. The moduli are Voigt's averages, an upper bound. Neighbours are counted within 1.32 times the cation's usual distance to its three nearest anions, and their means are over the cations. The mean bond length averages each kind of bond's median. The formation energy is from the elements' crystals and molecules, whose runs had their own cutoff and k-meshes, with no correction. The electrons' responses are plain r²SCAN's. The spectrum is of independent electrons on a finer mesh, with the empty bands raised by HSE06's shift. Tauc's line is fitted where α is 30,000 to 200,000 per cm, and no gap is given where it ends well below the cells' lowest transitions. The index is at 633 nm, from ε∞ in a finite field, with that spectrum's dispersion.", "check_against_measurements": {"summary": "Against measurements on dense films and bulk glasses of oxides and oxynitrides, this method's mean error, and its root-mean-square error in a change, were: density 1% low and 5% (45 cases); Young's modulus 18% low and 21% (29 cases); index 1% high and 3% (34 cases); dielectric constant κ 3% low and 37% (76 cases); Tauc gap 13% low and 23% (31 cases, and 1 with no value). Over amorphous materials of all sorts, they were 1% high and 2% for 50 bond lengths, and 1% high and 13% for 53 coordination numbers. No formation energy or thermal conductivity was compared.", "properties": {"density": {"bar": "met", "least_change_taken_as_resolved": "12%"}, "Young's modulus": {"bar": "missed, with an error in a change of 21% (23% among films), against a bar of 11% and 64% for predicting no change", "least_change_taken_as_resolved": "26%"}, "refractive index": {"bar": "missed, with an error in a change of 4.1% among films, against a bar of 3.5% and 19% for predicting no change", "least_change_taken_as_resolved": "7%"}, "dielectric constant κ": {"bar": "missed, with an error in a change of 37% (45% among films), against a bar of 15% and 90% for predicting no change", "least_change_taken_as_resolved": "57%"}, "Tauc gap": {"bar": "missed, with an error in a change of 23%, against a bar of 9% and 39% for predicting no change", "least_change_taken_as_resolved": "26%"}, "mean bond length": {"bar": "missed, with an error in a change of 2.7% among films, against a bar of 2% and 22% for predicting no change", "least_change_taken_as_resolved": "4%"}, "mean coordination number": {"bar": "missed, with an error in a change of 13% (15% among films), against a bar of 10% and 69% for predicting no change", "least_change_taken_as_resolved": "17%"}}}, "density_g_per_cm3": {"mean": 2.359, "standard_error": 0.029, "cells": 6}, "youngs_modulus_gpa": {"mean": 74.184, "standard_error": 5.825, "cells": 6}, "refractive_index": {"mean": 1.562, "standard_error": 0.007, "cells": 4}, "static_dielectric_constant": {"mean": 6.308, "standard_error": 0.224, "cells": 4}, "tauc_gap_ev": {"mean": 6.491, "standard_error": 0.101, "cells": 4}, "mean_coordination": {"mean": 3.779, "standard_error": 0.031, "cells": 6}, "mean_bond_length_angstrom": {"mean": 1.737, "standard_error": 0.002, "cells": 6}, "formation_energy_ev_per_atom": {"mean": -2.762, "standard_error": 0.008, "cells": 6}, "reuss_lower_bound_on_youngs_modulus_gpa": 66.15, "neighbours": {"Al": {"O": {"number": 4.221, "median_distance_angstrom": 1.767}}, "B": {"O": {"number": 3.078, "median_distance_angstrom": 1.38}}, "Li": {"O": {"number": 4.159, "median_distance_angstrom": 2.013}}, "O": {"Al": {"number": 1.113, "median_distance_angstrom": 1.767}, "B": {"number": 0.963, "median_distance_angstrom": 1.38}, "Li": {"number": 1.123, "median_distance_angstrom": 2.013}}}, "spectrum": {"note": "Near and below the gap it includes the defect states that so fast a quench leaves.", "photon_energy_ev": [5.5, 6.0, 6.5, 7.0, 7.5, 8.0, 8.5, 9.0, 9.5], "epsilon_2": [0.0, 0.001, 0.019, 0.085, 0.199, 0.35, 0.579, 0.938, 1.394]}, "notes_on_the_results": {"remarks": ["HSE06's highest filled and lowest empty levels at Γ, which may be a defect's, lie 6.05, 6.22, 6.27, 6.15 eV apart in the cells. It puts the six levels on each side of the gap 1.17 eV further apart, on average, than r²SCAN does.", "Tauc's line is fitted to the cells' mean r²SCAN spectrum of independent electrons, raised by that much, where α is 30,000 to 200,000 cm⁻¹. α first reaches 10,000 cm⁻¹ at 6.90 eV and 100,000 cm⁻¹ at 8.25 eV.", "The cells' own indices are 1.560, 1.547, 1.562, 1.580, and those cells' mean density is 2.347 g/cm³."]}, "run_times": ["melt and quench on the learned potential PET-MAD-S 1.6 (with VASP's single points, to correct its pressure), 6 runs (100 to 101 atoms): 2,918 to 7,652 s each on 4 vCPUs (AMD EPYC, Intel Xeon).", "r²SCAN+rVV10 relaxation in VASP, 6 runs (100 to 101 atoms): 212 to 447 s each on 16 vCPUs (AMD EPYC).", "r²SCAN response to a field in VASP, 4 runs (100 to 101 atoms): 624 to 2,406 s each on 16 vCPUs (AMD EPYC, Intel Xeon).", "r²SCAN+rVV10 force constants in VASP, 4 runs (100 to 101 atoms): 475 to 832 s each on 16 vCPUs (AMD EPYC).", "r²SCAN+rVV10 elastic constants in VASP, 6 runs (100 to 101 atoms): 535 to 978 s each on 16 vCPUs (AMD EPYC, Intel Xeon).", "HSE06 levels in VASP, 4 runs (100 to 101 atoms): 70 to 147 s each on 16 vCPUs (AMD EPYC, Intel Xeon).", "r²SCAN optical spectrum in VASP, 4 runs (100 to 101 atoms): 249 to 587 s each on 16 vCPUs (AMD EPYC, Intel Xeon)."]}